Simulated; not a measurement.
{"formula": "Cu3AsS4", "space_group": "P-43m", "property": "optical response and colour of a metal", "method": {"name": "r²SCAN", "program": "dft", "known_error": "In our tests on 21 metals, its reflectance near 633 nm missed the measured one by 4 percentage points in the median, but by 19 to 28 in copper, TiN and AuAl₂, and in an earlier test by 38 in VN."}, "notes": ["The spectrum is that of independent particles, without local fields or spin–orbit coupling. The free electrons' damping isn't calculated, but taken as 0.1 eV. The transitions between bands are smeared by 0.1 eV, and their lifetimes, which would smooth peaks and dips, are left out.", "A reflectance is a flat surface's at normal incidence, and the colour is that of its mirror reflection in daylight. They and ε are means over polarisations. The film is free-standing and has that mean ε, and the sunlight is AM1.5G. The sphere is far smaller than the wavelength, and a value for a range is a mean over photon energy. The dip is the lowest clear local minimum from 390 to 750 nm, and its place is only rough.", "r²SCAN puts the filled d bands of Cu too high, so any transitions from them begin too low, in a true metal by some tenths of an eV.", "The lowest plasmon is taken as the first energy at which ε₁ rises through zero with an ε₂ under 2, or under 5 if that zero is sharp.", "The remaining notes are on the crystal's structure and ground state.", "A real form can lie above another if it is made at high pressure or temperature. DFT can also misrank two forms, as r²SCAN puts rutile above anatase, and hcp Co above bcc.", "r²SCAN puts Cu's and Ag's filled d levels too high, so such a compound's gap is typically 0.6 to 1.1 eV too narrow, and can close."], "structure": {"cell": {"a": 5.259}, "sites": [["Cu", "3c", 0, 0.5, 0.5], ["As", "1a", 0, 0, 0], ["S", "4e", 0.2524, 0.2524, 0.2524]], "relaxed_in": "r²SCAN", "starting_structure": "a calculated one from the Materials Project"}, "values": {"unscreened_plasma_energy_of_free_electrons_eV": 2.12, "lowest_plasmon_eV": null, "interband_onset_eV": null, "reflectance_percent": {"450 nm": 25, "550 nm": 29, "633 nm": 30, "650 nm": 30}, "permittivity_at_633_nm": {"ε1": 6.8, "ε2": 6.9}, "dip_in_reflectance": {"wavelength_nm": 470, "reflectance_percent": 24}, "interband_ε2": {"0.5 eV": 26, "0.75 eV": 13, "1 eV": 5.8, "1.25 eV": 4.2, "1.5 eV": 4.8, "2 eV": 6.8, "3 eV": 6.7, "5 eV": 6.4}, "colour_CIELAB": {"L*": 60, "a*": 2, "b*": 4, "C*": 4}, "sunlight_absorbed_by_an_opaque_piece_percent": 69, "daylight_through_a_10_nm_film_percent": 52, "absorption_of_a_small_sphere_in_water_um2_per_um3": {"400 to 700 nm": 11, "700 to 1350 nm": 7.9}, "mean_interband_ε2_from_800_to_2500_nm": 9.4}, "ground_state": {"method": "r²SCAN", "program": "dft", "energy_above_hull_meV_per_atom": 36, "magnetic_order": "none"}, "notes_on_the_results": {"notes": ["The mean ε₁ first rises through zero at 0.39 eV, but with an ε₂ of 26 that is too damped to count as a plasmon. The mean ε has no plasmon up to 19 eV.", "Up to 8 eV, the mean ε₂ of the transitions between bands has local peaks of 26 at 0.5 eV, 6.8 at 2.0 eV, 8.5 at 3.2 eV and 8.4 at 6.8 eV. It is already over 1 at 0.3 eV, the lowest energy that is looked at, so no onset is given.", "Between 0.5 and 5 eV, a small sphere of it in water absorbs with its most prominent peak at 4.28 eV, where its cross-section for each volume is 30 μm² per μm³ and ε is 3.7 + 5.2i. The sphere's plasmon needs ε₁ near −3.5 and a small ε₂.", "The remaining notes are on the crystal's structure and ground state.", "Another structure of this formula, one built by analogy with a form of Cu₃SbS₄, in space group I-42m, lies 14 meV per atom below the crystal."]}, "run_times": {"this_property": ["r²SCAN single point with independent-particle optics (8 atoms, 500 k-points, 43 empty bands): 4.5 min on 4 vCPUs (Intel Xeon)."]}}